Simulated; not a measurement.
{"formula": "Ag2CdSnSeS3", "space_group": "Cm", "property": "Raman spectrum", "method": {"name": "harmonic modes at Γ, from force constants by displacements in r²SCAN+rVV10, and Born charges and Raman tensors by perturbation theory in r²SCAN, with Placzek's formula for a powder's areas at 532 nm and 300 K, off resonance", "program": "The DFT code, with our own scripts for the modes, their symmetries and their areas", "known_error": "In our tests on 40 insulators, half of 110 measured Raman lines were met within 1.4%, and nine in ten within 7%."}, "notes": ["Strongest means of largest area. Widths aren't calculated, and a narrow line may stand taller.", "Stability away from Γ wasn't calculated.", "The values leave out spin–orbit coupling.", "The remaining notes are on the crystal's structure and ground state.", "r²SCAN+rVV10 puts Cu's and Ag's filled d levels too high, so such a compound's gap is typically 0.6 to 1.1 eV too narrow, and can close."], "caution": "Some of these results are doubtful; see the notes after them.", "values": {"lines_allowed_by_symmetry": 21, "strongest_line_cm-1": null, "strongest_line_percent_of_area": null, "strongest_line_efficiency_1e-9_per_cm_per_sr": null, "total_efficiency_1e-9_per_cm_per_sr": null, "lines": [{"frequency_cm-1": 27, "symmetry": "A″", "area_percent_of_strongest": null, "kinetic_energy_and_motion": "Ag 45%, Cd 29%"}, {"frequency_cm-1": 31, "symmetry": "A′", "area_percent_of_strongest": null, "kinetic_energy_and_motion": "Ag 50%, Cd 28%"}, {"frequency_cm-1": 40, "symmetry": "A″", "area_percent_of_strongest": null, "kinetic_energy_and_motion": "Ag 83%"}, {"frequency_cm-1": 53, "symmetry": "A′", "area_percent_of_strongest": null, "kinetic_energy_and_motion": "Ag 74%"}, {"frequency_cm-1": 60, "symmetry": "A″", "area_percent_of_strongest": null, "kinetic_energy_and_motion": "Ag 75%"}, {"frequency_cm-1": 63, "symmetry": "A′", "area_percent_of_strongest": null, "kinetic_energy_and_motion": "Cd 56%, Sn 29%"}, {"frequency_cm-1": 109, "symmetry": "A′", "area_percent_of_strongest": null, "kinetic_energy_and_motion": "Ag 46%, Se 19%, Sn 18%"}, {"frequency_cm-1": 126, "symmetry": "A″", "area_percent_of_strongest": null, "kinetic_energy_and_motion": "Cd 32%, Ag 28%, Sn 24%"}, {"frequency_cm-1": 130, "symmetry": "A′", "area_percent_of_strongest": null, "kinetic_energy_and_motion": "Ag 40%, Sn 26%, Cd 26%"}, {"frequency_cm-1": 146, "symmetry": "A″", "area_percent_of_strongest": null, "kinetic_energy_and_motion": "Se 64%, Ag 19%"}, {"frequency_cm-1": 172, "symmetry": "A′", "area_percent_of_strongest": null, "kinetic_energy_and_motion": "Se 68%, Cd 22%"}, {"frequency_cm-1": 211, "symmetry": "A′", "area_percent_of_strongest": null, "kinetic_energy_and_motion": "S 69%; stretches Ag–S"}, {"frequency_cm-1": 215, "symmetry": "A″", "area_percent_of_strongest": null, "kinetic_energy_and_motion": "S 90%; stretches Ag–S"}, {"frequency_cm-1": 225, "symmetry": "A′", "area_percent_of_strongest": null, "kinetic_energy_and_motion": "Se 58%, Sn 24%, S 16%"}, {"frequency_cm-1": 249, "symmetry": "A″", "area_percent_of_strongest": null, "kinetic_energy_and_motion": "S 86%"}, {"frequency_cm-1": 258, "symmetry": "A′", "area_percent_of_strongest": null, "kinetic_energy_and_motion": "S 83%"}, {"frequency_cm-1": 261, "symmetry": "A″", "area_percent_of_strongest": null, "kinetic_energy_and_motion": "S 90%; stretches Ag–S"}, {"frequency_cm-1": 269, "symmetry": "A′", "area_percent_of_strongest": null, "kinetic_energy_and_motion": "S 96%"}, {"frequency_cm-1": 323, "symmetry": "A″", "area_percent_of_strongest": null, "kinetic_energy_and_motion": "S 81%, Sn 18%; stretches Sn–S"}, {"frequency_cm-1": 325, "symmetry": "A′", "area_percent_of_strongest": null, "kinetic_energy_and_motion": "S 94%; stretches Sn–S"}, {"frequency_cm-1": 337, "symmetry": "A′", "area_percent_of_strongest": null, "kinetic_energy_and_motion": "S 80%, Sn 19%; stretches Sn–S"}], "optical_modes_by_where_symmetry_allows_them": {"Raman and infrared": "12A′ + 9A″"}, "mean_electronic_permittivity": 7.41}, "structure": {"cell": {"a": 8.214, "b": 8.092, "c": 7.252, "beta": 124.16}, "sites": [["Ag", "4b", 0, 0.2295, 0], ["Cd", "2a", 0.4849, 0, 0.481], ["Sn", "2a", 0.9853, 0, 0.4856], ["Se", "2a", 0.3576, 0, 0.7452], ["S", "2a", 0.8603, 0, 0.7182], ["S", "4b", 0.3681, 0.261, 0.2417]], "relaxed_in": "r²SCAN+rVV10", "starting_structure": "a calculated one from the Open Quantum Materials Database"}, "ground_state": {"method": "r²SCAN+rVV10", "program": "dft", "energy_above_hull_meV_per_atom": 23, "magnetic_order": "none"}, "notes_on_the_results": {"notes": ["In r²SCAN+rVV10 the least direct gap is only 0.48 eV, which is too small for us to rely on a response of third order. So the lines' areas are unsettled, and nothing that rests on them counts as a value.", "Its lines under 50 cm⁻¹ aren't counted among the strongest, in the shares or in the efficiencies. They lie close to the laser's own line, and their areas go nearly as the inverse square of an unsure frequency. As calculated, and in percent of the strongest line above 50 cm⁻¹, those areas are 19 at 27, 5 at 31 and 9 at 40 cm⁻¹.", "By the unsettled areas, the line of largest area above 50 cm⁻¹, at 325 cm⁻¹ and of symmetry A′, has an efficiency of 11659 × 10⁻⁹ per cm and steradian, and 31% of the area of all the transverse lines above 50 cm⁻¹. Together, they have 37364 in the same unit.", "A spectrum might not resolve the strongest and the line at 323.1 cm⁻¹. As one line, they would have an efficiency of 14760 × 10⁻⁹ per cm and steradian, but only vibrations that symmetry makes equal count as one line here.", "With a least direct gap of only 0.48 eV in r²SCAN+rVV10, the Raman strengths are rough, and in our test a gap of 1.2 eV gave ZnO the wrong strongest line. They grow fast as a gap narrows, so any error in the gap shows in them, and a laser of 2.33 eV that is near the real gap, or above it, gives other strengths, by resonance.", "Polar modes are given at their transverse frequencies, with only the Raman area that is scattered within about 15 cm⁻¹ of those. Their longitudinal and oblique waves scatter at other frequencies, up to 353 cm⁻¹, and are left out of the lines, the total and the shares."]}, "run_times": {"this_property": ["r²SCAN+rVV10 finite-difference Γ-point phonons with their ground state (8 atoms, 180 k-points): 2.9 min on 16 vCPUs (AMD EPYC).", "r²SCAN DFPT permittivity and Born charges with their ground state (8 atoms, 180 k-points, 180-point k-mesh for the density and further k-points of its own for the field's response): 99 s on 16 vCPUs (AMD EPYC).", "r²SCAN DFPT Raman tensors and χ⁽²⁾ with their ground state (8 atoms, 4×4×4 k-mesh, 567-point k-mesh for the density and further k-points of its own for the field's response): 24 min on 16 vCPUs (AMD EPYC).", "Together these used 7.7 vCPU-hours."]}}